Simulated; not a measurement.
{"property": "adsorption energy", "adsorbate": "Ta(NMe2)5", "adsorbate_name": "pentakis(dimethylamido)tantalum", "adsorbate_formula": "C10H30N5Ta", "surface": "a free monolayer of WS₂", "series": ["Adsorption of compounds of Ta on a free monolayer of WS₂, changing the ligands", "Adsorption of Ta(NMe2)5 on layered materials, changing the material"], "definition": "The energy of the slab with one adsorbate, less those of the relaxed clean slab and the free adsorbate, so that a negative one means binding. It has no zero-point, thermal or spin–orbit term.", "method": "Plane-wave PAW DFT, with a dipole correction and Gaussian smearing of 0.01 eV, extrapolated to none. r²SCAN+rVV10 relaxed the slabs at a cutoff of 570 eV with a shifted 2×2 mesh. rev-vdW-DF2, RPBE-D3, HSE06-D3 and ωB97M-V are self-consistent single points on those structures, at 510 eV (570 for ωB97M-V). D3 is the dftd3 library's, with zero damping for RPBE and Becke–Johnson damping for HSE06. The free adsorbate is in a box, at Γ, relaxed from a conformer that the learned potential OrbMol chose. The DFT code's cutoffs are the middle of a smooth edge, and its single points have its search for lower electronic states. The slab's runs have no spin, and that with the adsorbate was tested for a magnetic state.", "slab": "The sheet has the bulk crystal's lattice, and one atom is held so that it can't drift. Its cell has 32 S and 16 W, and one adsorbate on one side, which is 0.72 per nm².", "search": "The learned potential PET-MAD with D3 and another learned potential proposed poses from 240 starts and 48 further moves. DFT took a few steps in 10 trials, and went on to relax 3. The search was for the whole molecule, and didn't look for its reactions, whose products may lie much lower. Starts were put in contact, so a barrier may lie between the gas and a structure here.", "known_errors": "Against 9 measured energies of hydrocarbons, N₂ and CO on graphite or graphene, r²SCAN+rVV10 passed our check. It missed them by 0.01 eV on average (3% of their mean), and changes between like cases by 0.02 eV (7%). The other methods' errors in the energies were 6% in rev-vdW-DF2 and 6% in RPBE-D3. None of those adsorbates had Ta, so this case counts as unchecked. In 76 adsorptions of molecules on silicon and, less often, its oxide and nitride, mostly weak ones, the mean differences from our values corrected to CCSD(T) were 8% (0.05 eV) for r²SCAN+rVV10, 10% for rev-vdW-DF2, 12% for ωB97M-V, 15% for RPBE-D3 and 17% for HSE06-D3. In 70 random cases, two searches that were at least as thorough as this one differed by over 0.05 eV in five (by up to 1.2 eV, or about 50%), and in a sixth only one of them found a minimum with the molecule whole. So a lower structure is missed in a few per cent or more. In 25 cases, 1.3 to 2 times the area moved the energy by 0.02 eV on average (1%), and 0.19 at most. In 27 cases on nine crystalline faces, a slab half as thick again moved it by 0.01 eV on average (1%) and 0.08 at most, but on rutile TiO₂(110) the thickness moved it by up to 0.3 eV (12%).", "adsorption_energy_eV": {"r²SCAN+rVV10": -0.8, "rev-vdW-DF2": -0.75, "RPBE-D3": -0.92, "HSE06-D3": -1.18, "ωB97M-V": -0.96}, "agreement": "The 5 functionals agree on the sign. They span 0.43 eV, or 54% of r²SCAN+rVV10's value.", "log10_of_the_desorption_rate_per_s": {"about": "Only an estimate, which takes the binding energy for the barrier. Its prefactor of 1e16 per second is assumed, and could be off by two or three powers of ten. Each 0.1 eV of error in the energy is about another, and r²SCAN+rVV10 mostly binds too strongly, so the true rate is probably higher, and may lie outside the range. A reaction may come first.", "150 °C": {"r²SCAN+rVV10": 6, "range_over_the_functionals": [2, 7]}, "300 °C": {"r²SCAN+rVV10": 9, "range_over_the_functionals": [6, 9]}}, "in_r²SCAN+rVV10": {"geometry": {"about": "A bond here is a distance within 0.4 Å of the sum of two covalent radii, or 0.3 Å with H.", "binding": "No atom of it is within bonding distance of the surface, and it has no ordinary hydrogen bond.", "pair_that_comes_nearest_to_a_bond_ang": {"adsorbate H to surface S": 2.86}, "height_of_its_lowest_C_over_the_outermost_S_ang": 3.12, "its_most_changed_bonds_free_and_adsorbed_ang": {"Ta–N": [[2.026, 2.042], [2.027, 2.042], [1.985, 1.978], [2.042, 2.038]]}, "largest_move_in_the_slab_but_for_H_ang": {"S": 0.01}, "shortest_distance_to_its_periodic_images_ang": 5.26}, "parts_of_the_energy_eV": {"straining_the_slab": 0.0, "straining_the_adsorbate": 0.04, "between_its_periodic_images_without_the_slab": -0.02, "joining_the_two_in_those_shapes": -0.82}, "rVV10's_term_within_the_whole_eV": -0.68, "bader_charges_e": {"net_on_the_adsorbate's_atoms": 0.02}, "dipole_of_the_free_adsorbate_debye": 0.68, "shift_of_the_vacuum_level_on_adsorption_eV": -0.39, "structure": {"about": "In Å, from the slab's nearest atom, with z along the outward normal.", "cell_ang": [[12.682, 0.0, 0.0], [-6.341, 10.983, 0.0], [0.0, 0.0, 27.0]], "adsorbate": ["Ta -2.41 -1.36 4.72", "C 0.32 0.04 4.51", "N -0.46 -1.14 4.15", "C 0.34 -1.97 3.27", "H 0.64 0.60 3.62", "H -0.26 0.71 5.15", "H 1.23 -0.26 5.05", "H -0.23 -2.82 2.90", "H 1.24 -2.34 3.77", "H 0.68 -1.39 2.40", "C -3.56 1.42 5.03", "N -2.64 0.61 4.25", "C -2.15 1.35 3.12", "H -3.05 2.31 5.42", "H -3.96 0.86 5.87", "H -4.40 1.77 4.42", "H -1.46 0.75 2.52", "H -1.62 2.27 3.43", "H -2.97 1.67 2.46", "C -2.68 -4.08 3.13", "N -2.19 -3.34 4.27", "C -1.27 -4.15 5.04", "H -3.36 -3.48 2.54", "H -3.20 -5.00 3.45", "H -1.85 -4.41 2.47", "H -1.78 -5.04 5.44", "H -0.86 -3.59 5.88", "H -0.42 -4.51 4.44", "C -1.21 -1.22 7.51", "N -2.40 -1.35 6.70", "C -3.59 -1.47 7.52", "H -0.32 -1.16 6.88", "H -1.10 -2.09 8.18", "H -1.26 -0.32 8.14", "H -3.70 -0.60 8.18", "H -4.49 -1.54 6.90", "H -3.55 -2.37 8.16", "C -5.14 -2.77 4.54", "N -4.36 -1.59 4.16", "C -5.16 -0.78 3.27", "H -4.56 -3.43 5.18", "H -6.05 -2.47 5.07", "H -5.46 -3.34 3.65", "H -5.52 -1.37 2.42", "H -6.06 -0.39 3.78", "H -4.59 0.07 2.89"], "nearest_atoms_of_the_slab": ["S 0.00 0.00 0.00", "S -4.75 -2.75 0.00", "S -6.34 0.00 0.00", "S 1.59 -2.75 0.00", "S -3.17 -0.01 0.00", "S -1.58 -2.74 0.00", "S -3.17 -5.49 0.00", "S -1.58 2.75 0.00", "S -4.75 2.74 0.01", "S 0.00 -5.49 0.01", "S -7.92 -2.75 0.01", "S 3.17 0.00 0.00"]}}, "orbital_levels_from_the_vacuum_eV": {"about": "A thin slab's edges differ from a thick crystal's, and may be those of either face. An empty level within 1.2 eV of the vacuum is left out.", "r²SCAN+rVV10": {"clean_slab_over_the_whole_zone": {"highest_filled": -5.95, "lowest_empty": -3.98}, "free_adsorbate": {"highest_filled": -4.47}, "clean_slab_on_the_mesh": {"highest_filled": -6.01, "lowest_empty": -3.9}, "with_the_adsorbate_on_the_mesh": {"highest_filled": -4.45, "lowest_empty": -3.51, "shares_of_those_on_the_adsorbate": [0.99, 0.0]}}, "HSE06": {"clean_slab_over_the_whole_zone": {"highest_filled": -6.12, "lowest_empty": -3.79}, "free_adsorbate": {"highest_filled": -5.08}, "clean_slab_on_the_mesh": {"highest_filled": -6.19, "lowest_empty": -3.69}, "with_the_adsorbate_on_the_mesh": {"highest_filled": -5.02, "lowest_empty": -3.39, "shares_of_those_on_the_adsorbate": [0.99, 0.0]}}}, "runs_below": "They are those on the slab with its adsorbate, and any that ran out of memory. The references' had like inputs, and are left out with their warnings. The first steps were stopped after six on purpose, which the DFT code can call a failure.", "run_times": ["run in the DFT code that needed more memory, 4 runs: 96 to 2,391 s each on 8 vCPUs (AMD EPYC, Intel Xeon).", "relaxations with a learned potential, and not DFT (94 atoms): 64 s on one shared H100.", "search for poses with the learned potential PET-MAD-S 1.6.0 and D3 (94 atoms): 1,050 s on 16 vCPUs (Intel Xeon).", "r²SCAN+rVV10 first steps from several poses in the DFT code, 3 runs (94 atoms): 860 to 1,602 s each on 8 vCPUs (Intel Xeon).", "r²SCAN+rVV10 relaxation, 3 runs (94 atoms): 336 to 836 s each on 8 vCPUs (AMD EPYC, Intel Xeon).", "r²SCAN+rVV10 single point (94 atoms): 560 s on 16 vCPUs (Intel Xeon).", "rev-vdW-DF2 and RPBE single points (94 atoms): 151 s on 8 vCPUs (Intel Xeon).", "HSE06 single point (94 atoms): 663 s on 16 vCPUs (AMD EPYC).", "ωB97M-V single point (94 atoms): 2,794 s on 16 vCPUs (Intel Xeon)."]}